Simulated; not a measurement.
{"formula": "La11Y5O24", "space_group": "C2", "property": "surface energy and band edges", "of": {"face": "(1 1 0)", "terminations": ["LaO2, with La3O4 at 0.31 Å beneath it as cut", "LaO2, with Y2O at 0.22 Å beneath it as cut"]}, "method": {"name": "r²SCAN on a slab, with HSE06 for the band edges that are marked so", "program": "dft", "known_error": "In our tests on ten faces, ionisation energies were on average 0.4 eV off in HSE06 and 0.8 in r²SCAN, and up to 1.1 and 1.7 too low (MgO), and seven faces' affinities 0.3 and 0.4 eV off on average, and up to 0.9 and 1.2; the surface energy is untested."}, "notes": ["The band edges are the crystal's own, and leave out the face's states in the gap, which either side may hold.", "The cut breaks 10.3 La–O (2.39 to 2.46 Å) and 3.4 Y–O (2.31 to 2.33 Å) bonds per nm², for the two new faces together.", "The slab's two sides differ, so its energy and stress are their means, and any pair of numbers is in the order of the terminations.", "The slab is bare and stoichiometric. A learned potential (PET-OMat) chose its cut and starting positions, from which r²SCAN relaxed it, with its middle held. A reconstruction may have been missed.", "The remaining notes are on the crystal's structure and ground state.", "The gap in r²SCAN is typically 20 to 30% too narrow, by our tests."], "caution": "Some of these results are doubtful; see the notes after them.", "values": {"mean_surface_energy_J_per_m2": 0.98, "ionisation_energy_eV": [4.15, 4.64], "electron_affinity_eV": [0.59, 1.08], "ionisation_energy_hse06_eV": [4.79, 5.3], "electron_affinity_hse06_eV": [0.19, 0.69], "empty_surface_states_below_conduction_bottom_eV": 0.26, "mean_tensile_surface_stress_averaged_over_directions_N_per_m": 0.3, "outer_atoms_move_out_from_slab_middle_A": [{"La": -0.12, "O": -0.22}, {"O": -0.11, "La": -0.13}]}, "structure": {"cell": {"a": 15.718, "b": 11.13, "c": 11.132, "beta": 134.73}, "sites": [["La", "2a", 0, 0, 0], ["La", "2a", 0, 0.4984, 0], ["La", "2b", 0, 0.937, 0.5], ["La", "4c", 0.2164, 0.4661, 0.4687], ["La", "4c", 0.22, 0.9683, 0.9707], ["La", "4c", 0.2474, 0.7151, 0.7157], ["La", "4c", 0.2494, 0.2198, 0.779], ["Y", "2b", 0, 0.4321, 0.5], ["Y", "4c", 0.0005, 0.2191, 0.7487], ["Y", "4c", 0.0018, 0.7154, 0.7498], ["O", "4c", 0.0895, 0.5838, 0.4798], ["O", "4c", 0.0953, 0.8442, 0.9792], ["O", "4c", 0.0965, 0.0921, 0.7115], ["O", "4c", 0.0962, 0.3439, 0.2123], ["O", "4c", 0.1237, 0.3587, 0.7713], ["O", "4c", 0.1267, 0.0831, 0.2828], ["O", "4c", 0.1263, 0.8492, 0.4712], ["O", "4c", 0.1269, 0.5836, 0.974], ["O", "4c", 0.1284, 0.3151, 0.5094], ["O", "4c", 0.1344, 0.1244, 0.0101], ["O", "4c", 0.1348, 0.6225, 0.2612], ["O", "4c", 0.1353, 0.8141, 0.7584]], "relaxed_in": "r²SCAN", "starting_structure": "a guess, made by putting other elements into another crystal's structure, and relaxing or resizing it with learned potentials", "slab": {"atoms": 120, "thickness_A": 23.6, "surface_cell": {"a": 9.63, "b": 9.67, "gamma": 70.4}}}, "ground_state": {"method": "r²SCAN", "program": "dft", "energy_above_hull_meV_per_atom": 26, "magnetic_order": "none"}, "notes_on_the_results": {"notes": ["The lowest of the face's empty states lies only 0.85 eV under the lower of the two vacuum levels. If it's on that side, it may reach well outside the face.", "Another cut of this face gives 0.96 J/m², as the mean of its two sides."]}, "run_times": {"this_property": ["The learned potential PET-OMat, first guess at the structure, which DFT may not use (40 atoms): 11 s on 4 vCPUs (AMD EPYC).", "The learned potential PET-OMat, screening and relaxations of candidate slabs, 4 runs: from 62 s (at most 128 atoms, 1 face) to 6.1 min (at most 128 atoms, 12 faces) on 16 vCPUs, summing to 13 min.", "r²SCAN single point, 23 runs: from 23 s (40 atoms, 36 k-points) to 5.3 min (240 atoms, 4 k-points, cell with vacuum) on 16 vCPUs (AMD EPYC), summing to 39 min.", "r²SCAN relaxation in a fixed cell, 10 runs (4 k-points, cell with vacuum): from 44 s (80 atoms, 5 steps) to 8.1 min (240 atoms, 6 steps) on 16 vCPUs (AMD EPYC), summing to 22 min.", "r²SCAN single point with band energies, 6 runs: from 14 s (40 atoms, 16 k-points, bands at 1 k-point) to 14 min (240 atoms, 4 k-points, bands at 14 k-points, cell with vacuum) on 16 vCPUs (AMD EPYC), summing to 32 min.", "r²SCAN single point with band energies (40 atoms, 2×2×2 k-mesh, bands at 1 k-point): 24 s on 4 vCPUs (AMD EPYC).", "HSE06 single point (40 atoms, 2×2×2 k-mesh): 33 s on 32 vCPUs (AMD EPYC).", "HSE06 single point, 5 runs (cell with vacuum): from 2.6 min to 3.2 min (both of those: 80 atoms, 4 k-points) on 16 vCPUs (AMD EPYC), summing to 14 min.", "Together these used 33 vCPU-hours.", "These runs were for 5 cuts of its faces together."]}}